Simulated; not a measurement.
{"formula": "Mn3Ti3Sn2O16", "space_group": "Cm", "property": "effective masses", "method": {"name": "r²SCAN+U without spin–orbit coupling or phonons, as the bare bands' conductivity masses, averaged over each edge's carriers at 300 K", "program": "The DFT code and BoltzTraP2 26.3.1"}, "notes": ["A carrier's mass is the harmonic mean over directions.", "The distance to the next band is the least at one k-point, among the states within 0.1 eV of the edge.", "The moments are held in their order, which a real crystal may have lost at 300 K. Another order, even of nearly the same energy, can halve or double a heavy mass.", "Values are capped at 50 mₑ. A heavier mass is only rough, and the interpolation's noise can make it far too light.", "These masses can depend strongly on the U, and with the same U two codes differed by a quarter in one of our tests. Real carriers in such a crystal may hop as small polarons, which are left out.", "The remaining notes are on the crystal's structure and ground state.", "In our tests on oxides, the gap in r²SCAN with a U missed measured ones by 0.5 eV on average, and was about as often too wide as too narrow.", "r²SCAN+U can choose the wrong magnetic order, or give one to a crystal that really has none."], "caution": "Some of these results are doubtful; see the notes after them.", "values": {"electron_mass_mₑ": 4.3, "electron_masses_by_direction_mₑ": {"along b": 2.3, "along a": 5.4, "normal to the ab plane": 13}, "electron_density_of_states_mass_mₑ": 5.1, "effective_density_of_conduction_states_at_300_K_per_cm3": 2.9e+20, "distance_to_the_next_conduction_band_of_its_spin_eV": 0.0, "hole_mass_mₑ": 6.0, "hole_masses_by_direction_mₑ": {"along b": 2.0, "along a": "over 50", "normal to the ab plane": "over 50"}, "hole_density_of_states_mass_mₑ": 7.5, "effective_density_of_valence_states_at_300_K_per_cm3": 5.1e+20, "distance_to_the_next_valence_band_of_its_spin_eV": 0.05}, "structure": {"cell": {"a": 10.101, "b": 5.834, "c": 9.359, "beta": 91.56}, "sites": [["Mn", "2a", 0, 0, 0], ["Mn", "4b", 0.0861, 0.2535, 0.5], ["Ti", "2a", 0.3341, 0, 0.4971], ["Ti", "4b", 0.2508, 0.2511, 0.9976], ["Sn", "2a", 0.5073, 0, 0.2218], ["Sn", "2a", 0.844, 0, 0.7184], ["O", "2a", 0.0142, 0, 0.6053], ["O", "2a", 0.1648, 0, 0.4002], ["O", "2a", 0.164, 0, 0.8996], ["O", "2a", 0.3383, 0, 0.1037], ["O", "2a", 0.5117, 0, 0.6038], ["O", "2a", 0.653, 0, 0.3874], ["O", "2a", 0.6934, 0, 0.8743], ["O", "2a", 0.8428, 0, 0.1055], ["O", "4b", 0.0913, 0.2453, 0.1071], ["O", "4b", 0.2555, 0.2441, 0.6056], ["O", "4b", 0.4157, 0.2826, 0.8812], ["O", "4b", 0.4349, 0.2224, 0.38]], "relaxed_in": "r²SCAN+U (U = 1.7 eV on Mn and 1.4 eV on Ti)", "starting_structure": "a calculated one from the Alexandria database"}, "ground_state": {"method": "r²SCAN+U", "program": "dft", "energy_above_hull_meV_per_atom": 116, "magnetic_order": "antiferromagnetic"}, "notes_on_the_results": {"notes": ["Holes: 2.05 mₑ along b, 120 along a and 270 normal to the ab plane, with a harmonic mean of 6.00. Their density-of-states mass, with all bands and valleys, is 7.48 mₑ. At the edge's own wavevector, the next band of its spin lies 0.25 eV lower. Among the states within 0.1 eV of the edge, that vertical distance falls to about 0.05 eV.", "The magnetic cell is twice as large as the crystal's primitive cell. That folds the bands, so the next band can be the same one, brought from another wavevector."], "on_the_method": {"known_error": "We have no test on magnets or on bands as narrow as its electrons' and holes', whose masses depend strongly on the functional and the U, and whose real carriers often hop as small polarons."}}, "run_times": {"this_property": ["r²SCAN+U single point with band energies, 11 runs (48 atoms, 72 k-points, spin-polarised): from 58 s (bands at 1 k-point) to 4.7 min (bands at 220 k-points) on 16 vCPUs (AMD EPYC), summing to 38 min.", "BoltzTraP2, band interpolation and Boltzmann transport (48 atoms, 24 bands, 709 irreducible k-points): 25 s on 4 vCPUs (AMD EPYC).", "Together these used 10 vCPU-hours."]}}